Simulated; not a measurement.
{"formula": "Ba2CaPd3O6", "space_group": "Fmmm", "property": "point defect", "of": {"defect": "La on Ca's site"}, "method": {"name": "DD-RSH-CAM supercell at one k-point, with the atoms held where r²SCAN left them after a search in PBEsol, and corrected for its size", "program": "VASP 6.6.1, with our DFT code for the band gap and the permittivities, and pydefect 0.10.1 for the correction", "known_error": "Seventeen donors' levels were 0.19 eV from measured ones on average, but the six deeper than 0.1 eV were 0.4 off and the worst 1.7."}, "notes": ["Charges from +1 to −3 were calculated, in a supercell of 96 atoms whose images lie 11.5 Å apart. There, at one mean-value k-point, away from Γ, VASP relaxed 22 defect structures with PBEsol, and then, with r²SCAN, the best at each charge that the defect held. A relaxation stops, often at its first step in the second functional, once it is predicted to gain under 4 meV more in the first or 8 meV in the second, and that gain is counted. One that runs out of steps may have up to 50 meV left. The size correction (after Kumagai and Oba) uses a static permittivity of 12 to 67 by axis.", "VASP then ran DD-RSH-CAM on five of the defect's structures and on the perfect cell, with the atoms held. Those are the states that were stable in r²SCAN or might become so, with any other spin that lay lowest in PBEsol but that neither of the two could hold, and the hybrid hasn't tested any other charge. The valence-band top is the perfect cell's highest level, moved by r²SCAN's step from its k-point to the true top, and the gap of 4.1 eV is DD-RSH-CAM's by our DFT code. DD-RSH-CAM's share of exact exchange falls from 100% at short range to 19% at long range, which is the inverse of the crystal's electronic permittivity, and is half way between at 0.3 Å. Where a band edge is made of d levels whose shell isn't full, DD-RSH-CAM's gap can be far too wide: by 1 to 3 eV in the monoxides from MnO to NiO (Liu et al., 2020, J. Phys.: Condens. Matter 32, 015502). In our tests it is 0.7 eV too wide in TiO₂, whose shell is empty, and in LiCoO₂, whose cobalt has no moment, it is 6.5 eV where HSE06 gives 4.2.", "Where La has a partly filled d or f shell, its levels are less sure, since its structures and spins come from semilocal functionals, and a hybrid too can misplace such a shell.", "The remaining notes are on the crystal's structure and ground state.", "In our tests on compounds of Rh, Ir, Pd, Pt or Au with oxygen or a halogen, the gap in r²SCAN was typically 30 to 50% narrower than HSE06's, which may itself be too wide."], "caution": "Some of these results are doubtful; see the notes after them.", "values": {"host_band_gap_eV": 4.09, "stable_charges": null, "transition_levels": [{"charges": "+1/0", "above_valence_band_eV": 2.47, "below_conduction_band_eV": 1.62}, {"charges": "0/-2", "above_valence_band_eV": null, "below_conduction_band_eV": null}, {"charges": "-2/-3", "above_valence_band_eV": null, "below_conduction_band_eV": null}]}, "structure": {"cell": {"a": 8.768, "b": 11.472, "c": 15.015}, "sites": [["Ba", "8f", 0.25, 0.25, 0.25], ["Ba", "8h", 0, 0.2319, 0], ["Ca", "8i", 0, 0, 0.3291], ["Pd", "8g", 0.3257, 0, 0], ["Pd", "16n", 0.1584, 0, 0.1516], ["O", "16m", 0, 0.1175, 0.1947], ["O", "32p", 0.1875, 0.1171, 0.3986]], "relaxed_in": "r²SCAN", "starting_structure": "a measured one from the Crystallography Open Database"}, "ground_state": {"method": "r²SCAN", "program": "our DFT code", "energy_above_hull_meV_per_atom": 0, "magnetic_order": "none"}, "notes_on_the_results": {"notes": ["The study in r²SCAN has these doubts. At a charge of −2, but for the move of the conduction-band bottom to HSE06's, electrons are bound hardly more deeply than in the perfect crystal, if at all, and may lie on the host. So that charge isn't counted. Whether a charge more negative than 0 is stable isn't known, since that turns on an energy that this method can't give. The hybrid ran only on its structures, so a level beside a charge of −2 isn't settled here either.", "As the Fermi level rises through the gap, the defect's charge seems to go from +1 to 0, then −2, then −3. (+1/0) lies 2.47 eV above the valence-band top and 1.62 eV below the conduction-band bottom. (0/−2) isn't settled, and came out 2.89 eV above the valence-band top and 1.20 eV below the conduction-band bottom. It takes more than one electron at once (negative U), and there the charge −1 lies 0.30 eV higher. (−2/−3) isn't settled, and came out 3.08 eV above the valence-band top and 1.02 eV below the conduction-band bottom.", "Counting from the valence-band top, the study from r²SCAN's energies, in HSE06's gap of 3.1 eV, has (+1/0) at 1.96 eV; (0/−2) at 2.27 eV; (−2/−3) at 2.46 eV. That puts (+1/0) 1.10 eV, (0/−2) 0.79 eV and (−2/−3) 0.60 eV below HSE06's conduction-band bottom. Not all of that study's levels are settled.", "At a charge of +1, it has 6 O at 2.44 to 2.50 Å, where Ca had 6 O at 2.37 to 2.43 Å. At a charge of 0, with one unpaired electron and 66% of the atoms' spin on one Pd, it has 6 O at 2.38 to 2.54 Å, where Ca had 6 O at 2.37 to 2.43 Å. At a charge of −2, with one unpaired electron and 75% of the atoms' spin on three Pd, it has 6 O at 2.42 to 2.50 Å, where Ca had 6 O at 2.37 to 2.43 Å. At a charge of −3, with two unpaired electrons and 67% of the atoms' spin on four Pd, it has 6 O at 2.44 to 2.50 Å, where Ca had 6 O at 2.37 to 2.43 Å.", "At a charge of −1, DD-RSH-CAM leaves a force of 1.6 eV/Å, net of any in the perfect cell, on an atom of a localised state that misses being stable by 0.30 eV, so that state might gain up to some tenths of an eV by relaxing.", "Each charge's spin was chosen at a k-point that splits degenerate levels, and in PBEsol unless another came close there, so a higher one may be the true one. This La has its usual valence at a charge of +1, so at −2 and −3 the last electrons may be trapped on the host's atoms beside it. Only the nearest neighbours are listed, so longer bonds may be left out.", "In r²SCAN another spin lay about as low at a charge of −2 and −3. The hybrid may not have been run with that spin, so such a charge may be more stable than it seems here."]}, "run_times": {"this_property": ["Our DFT code, r²SCAN DFPT permittivity and Born charges with their ground state (24 atoms, 45 k-points, further k-points of its own for the field's response): 39 s on 16 vCPUs (AMD EPYC).", "Our DFT code, RPA@r²SCAN dielectric matrix at one q-point with its ground state (24 atoms, 2 k-points, 1,575 empty bands, 150 eV screening cutoff): 1.8 min on 16 vCPUs (Intel Xeon).", "Our DFT code, DD-RSH-CAM single point (24 atoms, 32 k-points): 2.8 min on 16 vCPUs (Intel Xeon).", "Our DFT code, DD-RSH-CAM's screened stand-in single point with band energies (24 atoms, 32 k-points, bands at 5 k-points): 7.0 min on 16 vCPUs (Intel Xeon).", "Our DFT code, r²SCAN single point (24 atoms, 32 k-points): 20 s on 4 vCPUs (Intel Xeon).", "Our DFT code, HSE06 single point with band energies (24 atoms, 32 k-points, bands at 5 k-points): 2.7 min on 16 vCPUs (AMD EPYC).", "Our DFT code, r²SCAN single point with band energies (24 atoms, 63 k-points, bands at 4 k-points): 27 s on 4 vCPUs (Intel Xeon).", "Our DFT code, r²SCAN DFPT Γ-point phonons, permittivity and Born charges with their ground state (24 atoms, 45 k-points, further k-points of its own for the field's response): 1.9 min on 16 vCPUs (AMD EPYC).", "Our DFT code, r²SCAN DFPT Γ-point phonons with their ground state (24 atoms, 189 k-points): 3.7 min on 16 vCPUs (AMD EPYC).", "pydefect, finite-size charge corrections, 29 runs: 2 to 3 s each on 4 vCPUs, summing to 61 s.", "Its runs, timed or not, include those on the perfect crystal, and the semilocal search for the defect's structures."]}}